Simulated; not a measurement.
{"formula": "K2GaNpCl6", "space_group": "R3", "property": "relaxed structure and formation energy", "method": {"name": "r²SCAN+rVV10", "program": "dft", "known_error": "On compounds of Pa to Cm in our tests, with or without rVV10, it missed over 50 measured formation enthalpies by 0.07 to 0.08 eV per atom and 147 volumes by 2.2% on average."}, "notes": ["A learned potential took the relaxation's first steps, and DFT finished it. No distortion of lower symmetry was looked for, except any that an order of spins or orbitals brings, so the crystal may be unstable against one.", "The values with spin–orbit coupling rest on a further run, with no atom moved and the spins started along c. All the others leave it out. With Pa to Cm we haven't tested the coupling's effect on the formation energy against measurement, and it can differ much between functionals and between programs.", "The hull is built from a list of measured and predicted phases of these elements, in the same method. Most of those were relaxed by a learned potential and then loosely by DFT, which in a few left the potential's cell as it was.", "In our tests the cohesive energies of Th to Cm missed by up to 1 eV per atom.", "A label such as K1 counts that element's sites, in the structure's order.", "The formation energy is relative to bcc K, α-Ga, α-Np and Cl₂ molecules.", "Our list of phases has no other structure of this formula, so none was compared.", "A partly filled 5f shell has several states in r²SCAN, and a calculation can end in one that is up to 0.1 eV per atom above the lowest, with another gap and another ranking of the magnetic orders.", "The moments on neptunium are the spins alone, without the orbital moment, which opposes the spin and is usually as large or larger. The real moments on neptunium, and their order, may be quite different, or they may vanish.", "Neptunium has no stable isotope, so this crystal is radioactive.", "r²SCAN+rVV10 can choose the wrong magnetic order, or give one to a crystal that really has none."], "caution": "Some of these results are doubtful; see the notes after them.", "structure": {"cell": {"a": 7.624, "c": 18.953}, "sites": [["K", "3a", 0, 0, 0], ["K", "3a", 0, 0, 0.49], ["Ga", "3a", 0, 0, 0.2156], ["Np", "3a", 0, 0, 0.7078], ["Cl", "9b", 0.001, 0.3943, 0.4491], ["Cl", "9b", 0.0685, 0.6944, 0.2825]], "relaxed_in": "r²SCAN+rVV10", "before_relaxation": {"source": "a calculated one from the Alexandria database", "space_group": "R3", "cell": {"a": 7.662, "c": 19.943}, "sites": [["K", "3a", 0, 0, 0], ["K", "3a", 0, 0, 0.4933], ["Ga", "3a", 0, 0, 0.2121], ["Np", "3a", 0, 0, 0.7041], ["Cl", "9b", 0.0075, 0.398, 0.444], ["Cl", "9b", 0.0734, 0.7044, 0.2838]]}}, "values": {"formation_energy_eV_per_atom": -2.034, "energy_above_hull_meV_per_atom": 129, "cohesive_energy_eV_per_atom": 3.8, "band_gap_eV": 1.85, "gap_is_direct": false, "least_direct_gap_eV": 1.87, "density_g_per_cm3": 3.12, "volume_Å3_per_atom": 31.8, "magnetic_order": "ferromagnetic", "kind_of_order_is_decided_in_this_method": false, "net_moment_μB_per_formula_unit": 4.0, "formation_energy_with_spin_orbit_eV_per_atom": -2.01, "band_gap_with_spin_orbit_eV": 1.82, "dimensions_of_bonding": 3, "is_polar": true, "nearest_neighbours_Å": {"Np–Cl": 2.73, "Ga–Cl": 2.92, "K–Cl": 3.08}, "neighbours": {"K1": "6 Cl (3 at 3.08 and 3 at 3.22 Å)", "K2": "6 Cl (3 at 3.10 and 3 at 3.20 Å)", "Ga": "6 Cl (3 at 2.92 and 3 at 3.02 Å) [GaCl₆ octahedron, angles 85 to 103°]", "Np": "6 Cl (3 at 2.73 and 3 at 2.76 Å) [NpCl₆ octahedron, angles 84 to 96°]", "Cl1": "1 Np at 2.73 Å, 1 Ga at 3.02 Å and 2 K at 3.10 and 3.22 Å", "Cl2": "1 Np at 2.76 Å, 1 Ga at 2.92 Å and 2 K at 3.08 and 3.20 Å"}, "lowest_mixture_of_other_formulas": [{"formula": "K2NpCl5", "space_group": "Pnma", "share_of_atoms": 0.6, "formation_energy_eV_per_atom": -2.452, "structure_is_by_analogy": true}, {"formula": "KGaCl3", "space_group": "P-3", "share_of_atoms": 0.25, "formation_energy_eV_per_atom": -1.754, "structure_is_by_analogy": true}, {"formula": "NpCl3", "space_group": "P6_3/m", "share_of_atoms": 0.1, "formation_energy_eV_per_atom": -2.533, "structure_is_from": "the Materials Project"}, {"formula": "Ga", "share_of_atoms": 0.05}], "energy_above_that_mixture_meV_per_atom": 129}, "notes_on_the_results": {"notes": ["Through its 6 Cl, Ga shares corners with 6 Np. Through its 6 Cl, Np shares corners with 6 Ga. That count leaves out K.", "The magnetic order is undecided, since the lowest states are too close to rank with confidence. The spins lie 7.6 Å or more apart and hardly couple, so they would be paramagnetic at all but the lowest temperatures.", "The band gap is indirect, from the zone-boundary point k = (0, 0, 1.5) to the zone-boundary point k = (0, 0.5, 1). Both edges of the gap belong to the majority spin. The least direct gap within one spin lies at the zone-boundary point k = (0, 0, 1.5). r²SCAN puts the filled 5f levels of neptunium too high and the empty ones too low, so the real gap may be much wider than r²SCAN's, as it was by 1.5 to 2 eV in our tests of three dioxides. Here k is in the reciprocal axes of the conventional cell."]}, "run_times": {"relaxation_and_ground_state": ["The learned potential PET-OMat, first guess at the structure, which DFT may not use (10 atoms): 6 s on 4 vCPUs (AMD EPYC).", "r²SCAN+rVV10 single point, 4 runs (spin-polarised): from 37 s (10 atoms, 3×3×3 k-mesh, light settings) to 2.6 min (10 atoms, 3×3×3 k-mesh) on 4 vCPUs (Intel Xeon), summing to 4.9 min.", "r²SCAN+rVV10 single point, 2 runs (20 atoms, 16 k-points, spin-polarised, light settings): 23 to 60 s each on 16 vCPUs (Intel Xeon).", "r²SCAN+rVV10 relaxation, 4 runs (spin-polarised): from 79 s (10 atoms, 5×5×5 k-mesh, 2 steps) to 5.2 min (10 atoms, 3×3×3 k-mesh, 15 steps) on 16 vCPUs (Intel Xeon), summing to 11 min.", "r²SCAN+rVV10 single point with band energies, 2 runs (10 atoms, 128 k-points, spin-polarised): 46 s (bands at 15 k-points) and 76 s (bands at 41 k-points) on 16 vCPUs (Intel Xeon).", "r²SCAN+rVV10 single point with band energies (10 atoms, 3×3×3 k-mesh, bands at 13 k-points, spin-polarised): 93 s on 4 vCPUs (Intel Xeon).", "r²SCAN+rVV10+SOC single point with band energies (10 atoms, 3×3×3 k-mesh, bands at 13 k-points): 3.0 min on 16 vCPUs (Intel Xeon).", "Together these used 5.0 vCPU-hours."]}}